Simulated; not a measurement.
{"formula": "MgSiO3", "space_group": "C2/c", "property": "surface energy and band edges", "of": {"face": "(0 1 0)", "termination": "MgO2, with MgSi2O2 at 1.24 Å beneath it as cut"}, "method": {"name": "r²SCAN on a slab, with HSE06 for the band edges that are marked so", "program": "dft", "known_error": "In our tests on ten faces, ionisation energies were on average 0.4 eV off in HSE06 and 0.8 in r²SCAN, and up to 1.1 and 1.7 too low (MgO), and seven faces' affinities 0.3 and 0.4 eV off on average, and up to 0.9 and 1.2; the surface energy is untested."}, "notes": ["The band edges are the crystal's own, and leave out the face's states in the gap.", "The cut breaks 17.5 Mg–O (2.04 to 2.09 Å) bonds per nm², for the two new faces together.", "The slab is bare and stoichiometric. A learned potential (PET-OMat) chose its cut and starting positions, from which r²SCAN relaxed it, with its middle held. A reconstruction may have been missed.", "The remaining notes are on the crystal's structure and ground state.", "A real form can lie above another if it is made at high pressure or temperature. DFT can also misrank two forms, as r²SCAN puts rutile above anatase, and hcp Co above bcc.", "The gap in r²SCAN is typically 20 to 30% too narrow, by our tests."], "structure": {"cell": {"a": 9.39, "b": 8.818, "c": 4.993, "beta": 102.45}, "sites": [["Mg", "4e", 0, 0.0958, 0.25], ["Mg", "4e", 0, 0.7286, 0.25], ["Si", "8f", 0.2017, 0.4095, 0.2853], ["O", "8f", 0.1211, 0.2656, 0.1322], ["O", "8f", 0.1218, 0.0916, 0.6408], ["O", "8f", 0.1469, 0.4419, 0.5785]], "relaxed_in": "r²SCAN", "starting_structure": "a calculated one from the Materials Project", "slab": {"atoms": 100, "thickness_A": 22.0, "surface_cell": {"a": 4.99, "b": 9.39, "gamma": 77.6}}}, "values": {"surface_energy_J_per_m2": 1.1, "ionisation_energy_eV": 7.37, "electron_affinity_eV": 1.8, "ionisation_energy_hse06_eV": 8.21, "electron_affinity_hse06_eV": 1.57, "gap_at_face_eV": 5.09, "filled_surface_states_above_valence_top_eV": 0.18, "empty_surface_states_below_conduction_bottom_eV": 0.31, "tensile_surface_stress_averaged_over_directions_N_per_m": 1.3, "outer_atoms_move_out_from_slab_middle_A": {"Mg": -0.25, "O": -0.01}}, "ground_state": {"method": "r²SCAN", "program": "dft", "energy_above_hull_meV_per_atom": 9, "magnetic_order": "none"}, "notes_on_the_results": {"notes": ["The remaining notes are on the crystal's structure and ground state.", "The crystal lies 9 meV per atom above another structure of this formula, a measured one (COD 1548551) in space group P2_1/c."]}, "run_times": {"this_property": ["The learned potential PET-OMat, first guess at the structure, which DFT may not use (20 atoms): 11 s on 4 vCPUs (Intel Xeon).", "The learned potential PET-OMat, screening and relaxations of candidate slabs, 4 runs: from 2.3 min (at most 128 atoms, 1 face) to 13 min (at most 128 atoms, 14 faces) on 16 vCPUs (AMD EPYC), summing to 27 min.", "r²SCAN relaxation in a fixed cell, 6 runs (cell with vacuum): from 12 s (40 atoms, 12 k-points, 6 steps) to 29 s (100 atoms, 9 k-points, 5 steps) on 16 vCPUs (AMD EPYC), summing to 2.2 min.", "r²SCAN single point, 8 runs (cell with vacuum): from 12 s (40 atoms, 20 k-points) to 41 s (100 atoms, 16 k-points) on 16 vCPUs (AMD EPYC), summing to 2.8 min.", "r²SCAN single point, 4 runs: from 7 s (20 atoms, 80 k-points) to 12 s (40 atoms, 6 k-points, cell with vacuum) on 4 vCPUs (AMD EPYC), summing to 35 s.", "r²SCAN single point with band energies, 3 runs (cell with vacuum): from 36 s (60 atoms, 20 k-points, bands at 29 k-points) to 76 s (100 atoms, 16 k-points, bands at 20 k-points) on 16 vCPUs (AMD EPYC), summing to 2.9 min.", "r²SCAN single point with band energies, 2 runs (20 atoms, bands at 1 k-point): 7 s (45 k-points) and 8 s (36 k-points) on 4 vCPUs (AMD EPYC).", "HSE06 single point with band energies (20 atoms, 36 k-points, bands at 1 k-point): 15 s on 16 vCPUs (AMD EPYC).", "HSE06 single point, 3 runs (cell with vacuum): from 3.0 min (40 atoms, 6 k-points) to 7.1 min (60 atoms, 6 k-points) on 16 vCPUs (AMD EPYC), summing to 17 min.", "Together these used 14 vCPU-hours.", "These runs were for 3 cuts of its faces together."]}}